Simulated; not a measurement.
{"formula": "LiTl2GaI4", "space_group": "P2/m", "property": "electric field gradients and quadrupole couplings", "method": {"name": "r²SCAN+rVV10", "program": "dft", "known_error": "In our tests on 74 crystals, 83 quadrupole couplings of various elements lay typically 10% from the measured ones, and within 25% four times in five, though small ones can be far off."}, "notes": ["The gradients are for atoms at rest. Vzz is the tensor's principal value of largest size. A coupling is the size of eQVzz/h, for the isotope's tabulated quadrupole moment Q (Stone, IAEA, INDC(NDS)-0833, 2021). A site's number counts its element's sites in the structure's order.", "Spin–orbit coupling is left out, which can move the gradients at and beside Tl and I. In our tests it moved some heavy elements' by next to nothing, and Bi's in Bi₂Se₃ by over half.", "We haven't compared a gradient at Tl1 and Tl2 with measurement, so the known error doesn't cover it.", "The remaining notes are on the crystal's structure and ground state.", "Without spin–orbit coupling, the gap in r²SCAN+rVV10 of a halide of Tl or Pb is typically about 10% too narrow.", "With spin–orbit coupling a gap in r²SCAN+rVV10 is usually too narrow, so it needn't be nearer the real one than the gap without."], "caution": "Some of these results are doubtful; see the notes after them.", "values": {"sites": {"Li": {"Vzz_1e21_V_per_m2": 0.01, "asymmetry": 0.04, "isotope": "7Li", "quadrupole_coupling_size_MHz": 0.0098, "highest_NQR_line_MHz": 0.0049}, "Tl1": {"Vzz_1e21_V_per_m2": -4.52, "asymmetry": 0.18}, "Tl2": {"Vzz_1e21_V_per_m2": -3.26, "asymmetry": 0.13}, "Ga": {"Vzz_1e21_V_per_m2": 0.45, "asymmetry": 0.74, "isotope": "69Ga", "quadrupole_coupling_size_MHz": 1.86, "highest_NQR_line_MHz": 1.01}, "I1": {"Vzz_1e21_V_per_m2": 2.13, "asymmetry": 0.92, "Vzz_axis": "at 82° to its shortest bond (to Li)", "isotope": "127I", "quadrupole_coupling_size_MHz": 35.5, "highest_NQR_line_MHz": 9.51}, "I2": {"Vzz_1e21_V_per_m2": 2.34, "asymmetry": 0.97, "isotope": "127I", "quadrupole_coupling_size_MHz": 38.9, "highest_NQR_line_MHz": 10.3}}}, "structure": {"cell": {"a": 7.992, "b": 4.583, "c": 8.3, "beta": 108.37}, "sites": [["Li", "1a", 0, 0, 0], ["Tl", "1f", 0, 0.5, 0.5], ["Tl", "1g", 0.5, 0, 0.5], ["Ga", "1e", 0.5, 0.5, 0], ["I", "2m", 0.247, 0, 0.7793], ["I", "2n", 0.2274, 0.5, 0.2149]], "relaxed_in": "r²SCAN+rVV10", "starting_structure": "a calculated one from the Alexandria database"}, "ground_state": {"method": "r²SCAN+rVV10", "program": "dft", "energy_above_hull_meV_per_atom": 73, "magnetic_order": "none"}, "notes_on_the_results": {"notes": ["By Löwdin's projections, I1's p orbital along the axis of Vzz holds 1.71 electrons, and the two across it 1.77 each on average; I2's p orbital along the axis of Vzz holds 1.73 electrons, and the two across it 1.81 each on average. These counts move charge from anions to cations, so they compare only between sites with like neighbours, and to about 0.03 electron. In our tests an imbalance of under 0.2 electron followed the gradient poorly.", "Where the asymmetry is near 1, Vzz's sign and axis say little."]}, "run_times": {"this_property": ["r²SCAN+rVV10 single point with electric field gradients (8 atoms, 140 k-points): 40 s on 4 vCPUs (Intel Xeon).", "r²SCAN+rVV10 single point (8 atoms, 140 k-points): 54 s on 4 vCPUs (Intel Xeon).", "Together these used 6.3 vCPU-minutes."]}}